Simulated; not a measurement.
{"formula": "Ba2ZnBiAs", "space_group": "P2_1/m", "property": "relaxed structure and formation energy", "method": {"name": "r²SCAN+rVV10", "program": "dft", "known_error": "On compounds with a large volume per atom in our tests, it missed measured formation enthalpies by 0.06 eV per atom and volumes by 1.7% on average. Its competing phases and elements may have used one too. Put on one zero, their energies agreed within 0.13 meV per atom in nine of ten, but about one magnetic run in fifty ended in another state."}, "notes": ["A learned potential took the relaxation's first steps, and DFT finished it. No distortion of lower symmetry was looked for, except any that an order of spins or orbitals brings, so the crystal may be unstable against one.", "The values with spin–orbit coupling rest on a further run, with no atom moved. All the others leave it out.", "The hull is built from a list of measured and predicted phases of these elements, in the same method. Most of those were relaxed by a learned potential and then loosely by DFT, which in a few left the potential's cell as it was.", "Without spin–orbit coupling, which lowers free atoms of Tl, Pb, Bi and Po, the cohesive energy is too high.", "A label such as Ba1 counts that element's sites, in the structure's order.", "The formation energy is relative to bcc Ba, hcp Zn, rhombohedral Bi and grey As.", "Our list of phases has no other structure of this formula, so none was compared.", "Without spin–orbit coupling, the gap in r²SCAN+rVV10 of a compound of Pb, Bi or Po can be far wider than the real one, as it is in PbTe and Bi₂Te₃.", "With spin–orbit coupling a gap in r²SCAN+rVV10 is usually too narrow, so it needn't be nearer the real one than the gap without."], "caution": "Some of these results are doubtful; see the notes after them.", "values": {"formation_energy_eV_per_atom": -1.029, "energy_above_hull_meV_per_atom": 26, "cohesive_energy_eV_per_atom": 3.38, "band_gap_eV": 0.48, "gap_is_direct": true, "least_direct_gap_eV": 0.48, "density_g_per_cm3": 5.83, "volume_Å3_per_atom": 35.53, "magnetic_order": "none", "formation_energy_with_spin_orbit_eV_per_atom": -1.02, "band_gap_with_spin_orbit_eV": 0.36, "least_direct_gap_with_spin_orbit_eV": 0.36, "dimensions_of_bonding": 3, "is_polar": false, "nearest_neighbours_Å": {"Zn–As": 2.35, "Zn–Bi": 2.78, "Ba–As": 3.12}, "neighbours": {"Ba1": "2 As at 3.22 Å (94° apart), 3 Zn (1 at 3.62 and 2 at 3.74 Å) and 3 Bi (2 at 3.71 and 1 at 3.92 Å) [1 more Bi at 4.15 Å]", "Ba2": "3 As (1 at 3.12 and 2 at 3.26 Å), 1 Zn at 3.62 Å and 2 Bi at 3.79 Å [1 more Bi at 4.10 Å]", "Zn": "1 As at 2.35 Å and 2 Bi at 2.78 Å", "Bi": "2 Zn at 2.78 Å (115° apart) and 5 Ba (2 at 3.71, 2 at 3.79 and 1 at 3.92 Å) [2 more Ba at 4.10 to 4.15 Å]", "As": "1 Zn at 2.35 Å and 5 Ba (1 at 3.12, 2 at 3.22 and 2 at 3.26 Å) [AsZnBa₅ octahedron, angles 83 to 100°]"}, "lowest_mixture_of_other_formulas": [{"formula": "Ba2ZnAs2", "space_group": "Ibam", "share_of_atoms": 0.5, "formation_energy_eV_per_atom": -1.173, "structure_is_from": "the Materials Project"}, {"formula": "Ba2ZnBi2", "space_group": "Ibam", "share_of_atoms": 0.5, "formation_energy_eV_per_atom": -0.938, "structure_is_from": "the Materials Project"}], "energy_above_that_mixture_meV_per_atom": 26}, "structure": {"cell": {"a": 7.86, "b": 4.691, "c": 10.046, "beta": 106.4}, "sites": [["Ba", "2e", 0.1993, 0.25, 0.3982], ["Ba", "2e", 0.2369, 0.25, 0.9682], ["Zn", "2e", 0.5179, 0.25, 0.7378], ["Bi", "2e", 0.6798, 0.25, 0.3036], ["As", "2e", 0.8286, 0.25, 0.8261]], "relaxed_in": "r²SCAN+rVV10", "before_relaxation": {"source": "a calculated one from the Alexandria database", "space_group": "P2_1/m", "cell": {"a": 8.024, "b": 4.754, "c": 10.189, "beta": 106.7}, "sites": [["Ba", "2e", 0.2013, 0.25, 0.3976], ["Ba", "2e", 0.234, 0.25, 0.9686], ["Zn", "2e", 0.5171, 0.25, 0.7392], ["Bi", "2e", 0.6819, 0.25, 0.3029], ["As", "2e", 0.828, 0.25, 0.8258]]}}, "notes_on_the_results": {"notes": ["With a gap as narrow as this crystal's, r²SCAN+rVV10 can put the wrong valley lowest, as it does in Ge.", "Through its 2 As, Ba1 shares an edge with 1 Ba, and corners with 6 Ba (Ba–As–Ba 94 to 168°). Through its 3 As, Ba2 shares edges with 3 Ba, and corners with 6 Ba (Ba–As–Ba 92 to 168°). That count leaves out Zn and Bi.", "No moments survive from a start with parallel spins.", "The band gap is direct, at Γ.", "Spin–orbit coupling changes the gap by at most a third, and on average narrows the direct gaps by under a third of the least one, so the bands are taken not to be inverted by it."]}, "run_times": {"relaxation_and_ground_state": ["The learned potential PET-MAD, first guess at the structure, which DFT may not use (10 atoms): 11 s on 4 vCPUs (AMD EPYC).", "r²SCAN+rVV10 single point, 2 runs (10 atoms): 11 s (36 k-points) and 19 s (32 k-points, spin-polarised) on 4 vCPUs (AMD EPYC).", "r²SCAN+rVV10 single point (10 atoms, 128 k-points): 9 s on 16 vCPUs (AMD EPYC).", "r²SCAN+rVV10 relaxation, 2 runs (10 atoms): 11 s (120 k-points, 2 steps) and 17 s (48 k-points, 8 steps) on 16 vCPUs (AMD EPYC).", "r²SCAN+rVV10 single point with band energies, 2 runs (10 atoms, 60 k-points): 9 s (bands at 20 k-points) and 17 s (bands at 119 k-points) on 16 vCPUs (AMD EPYC).", "r²SCAN+rVV10+SOC single point with band energies, 2 runs (10 atoms, 36 k-points): 10 s (bands at 12 k-points) and 19 s (with a search for the band edges over many further k-points) on 16 vCPUs (AMD EPYC).", "Together these used 27 vCPU-minutes."]}}